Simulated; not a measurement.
{"material": "amorphous SiO₂/largely crystalline HfO₂ with an oxide layer of 75% P and 25% Zr", "family": "dipole layers between amorphous silica and largely crystalline hafnia", "design": {"dopant": "Zr", "codopant": "P", "share": 75}, "added_cations_1e14_per_cm2": {"P": 5.44, "Zr": 1.81}, "method": "Learned potentials made this structure. NEP89 quenched the two films, and PET-MAD relaxed them, and then, with every mass set to 25 u, melted the middle of the stack at 5000 K, held it at 3200 K for 4.5 ps, cooled it to 1400 K in 9 ps and then to 100 K, and relaxed it. r²SCAN at 500 eV (PAW, Γ point, dipole correction) then relaxed it for up to 12 steps, towards 0.12 eV/Å. Atoms tagged 0 stayed where the potentials put them, and those tagged 2 moved as one body. The undoped stacks' and crystalline oxides' values were calculated beforehand in the DFT code, with the same PAW files. A threshold shift is the vacuum step of a blank, which is the same stack with a layer of HfO₂, less this stack's. In trials with P alone, no chain of bonds joined the silica to the hafnia in 3 of 16 cells. The shift of such a cell is that of two separate faces with the oxide between them, and not of a bonded gate stack.", "check_against_measurements": "This method missed its check: for six elements, differences between mean shifts were 0.32 V off, where 0.25 was allowed and predicting no change gives 0.44. That supports a large change's direction, and not its size. The other quantities are unchecked. No measured shift was compared for P. No measured shift was compared for Zr.", "limits": "There is no silicon channel, gate metal or fixed charge, and the layer was put at the interface by hand. The potentials have no explicit long-range electrostatics. PET-MAD's energies favour large dipoles more than r²SCAN's do, so it probably exaggerates differences between layers. The slab's free faces can set its gap. The melt's height is fixed by an assumed volume for each oxide, which the added thickness mostly repeats.", "note": "This is one small glass. Its step scatters from glass to glass by 0.6 to 1.2 V, depending on the layer, so only the mean of many is a prediction. A state's shares are as the DFT code divides it among the atoms, and another division would give other shares.", "zero_of_the_shifts": "The blank only adds HfO₂ to HfO₂, which should shift nothing, yet its vacuum step lies 0.26 ± 0.05 V from that of the stack with no layer, for an unknown cause. So the zero of these shifts is unsure by about that much, and those from the blank were mostly more negative than the measured ones.", "threshold_shift_of_all_cells_V": {"mean": -0.471, "standard_error": 0.108, "cells": 128, "mean_from_the_stack_with_no_layer": -0.206}, "r2SCAN": {"vacuum_step_hafnia_less_silica_eV": -0.311, "slab_gap_eV": 3.457, "highest_filled_state_shares": {"Si": 0.0, "O": 0.96, "Hf": 0.04, "P": 0.0, "Zr": 0.0}, "lowest_empty_state_shares": {"Si": 0.0, "O": 0.41, "Hf": 0.58, "P": 0.0, "Zr": 0.0}, "threshold_shift_V": -1.993, "largest_force_left_eV_per_angstrom": 0.12, "dopants": {"P": {"effective_coordination_number": 3.94, "oxygen_bond_angstrom": 1.535, "share_of_its_oxygens_on_Si": 0.25, "share_of_its_oxygens_on_Hf": 0.54}, "Zr": {"effective_coordination_number": 4.9, "oxygen_bond_angstrom": 2.043, "share_of_its_oxygens_on_Si": 0.4, "share_of_its_oxygens_on_Hf": 0.2}}, "Si_O_Si_bridges": 40, "oxygens_on_one_Si": 16, "O_O_bonds": 0}, "structure_from_the_learned_potentials": {"cell_angstrom": [10.5, 10.5, 30.0], "elements": "Si O Si Si Si O O Si O O Si O O O O O Si O Si O O O O Si O Si Si O O O O Si O O O Si Si Si O O O Si Si Si Si O Si O O O O O O Si O O Si O O O O O O O O O Si O O Si O O Hf Hf O O O O Hf O Hf O O O O O O O Hf O O O O Hf Hf O O O Hf Hf O O Hf Hf O O O Hf O O O O O O O Hf Hf O Hf O O O O O O O O Hf O Hf O Hf Hf O O Hf O Hf O Hf O Hf Hf O P O P P Zr O O O O O O O O O Zr O O O O P P O O O O O P", "tags": "000101000001100001110101011000110100001110110110101011000011010011101011212221211122111211212222122122212211221122212211112211121211211221221111111111111111111111111111111", "positions_angstrom": [[4.517, 4.554, 6.136], [3.075, 4.313, 6.829], [4.161, 9.939, 6.153], [6.101, 5.517, 11.14], [8.043, 7.101, 6.219], [4.099, 0.719, 10.236], [4.951, 3.144, 5.48], [3.866, 0.668, 8.634], [1.1, 3.578, 8.496], [8.564, 9.489, 8.585], [5.426, 1.963, 6.497], [3.054, 8.898, 10.561], [10.417, 1.84, 12.379], [9.339, 2.092, 8.224], [1.422, 2.11, 6.389], [8.844, 5.83, 5.622], [1.598, 0.598, 6.97], [4.928, 6.884, 14.119], [1.872, 9.903, 13.492], [7.468, 8.688, 10.826], [9.036, 8.365, 6.281], [7.745, 2.082, 12.543], [6.899, 2.22, 7.062], [9.49, 7.804, 17.1], [2.257, 0.732, 8.448], [7.746, 3.697, 12.678], [8.789, 9.456, 10.167], [7.51, 6.721, 7.716], [4.508, 1.939, 7.85], [8.569, 0.456, 6.328], [4.828, 5.114, 12.032], [4.128, 5.593, 13.401], [5.689, 4.797, 7.243], [0.758, 5.365, 14.263], [2.621, 10.382, 5.934], [6.006, 6.187, 8.015], [9.541, 4.578, 6.338], [8.461, 1.982, 6.843], [2.756, 6.24, 12.876], [5.836, 5.968, 9.624], [8.872, 0.267, 11.085], [9.264, 9.726, 7.117], [1.333, 5.544, 12.775], [0.156, 5.5, 15.726], [1.624, 3.633, 6.943], [4.763, 1.058, 14.721], [8.995, 1.037, 12.519], [5.227, 0.574, 5.682], [7.132, 4.299, 11.293], [0.638, 4.596, 6.079], [1.359, 4.069, 12.101], [5.017, 7.252, 7.294], [0.794, 8.867, 12.868], [10.411, 7.952, 11.93], [9.304, 4.631, 7.971], [4.519, 5.859, 5.145], [5.155, 7.275, 5.668], [0.322, 10.137, 7.162], [3.158, 9.125, 14.087], [10.096, 8.552, 10.469], [6.736, 7.377, 5.284], [3.914, 4.546, 14.582], [4.384, 8.617, 5.247], [4.37, 9.854, 7.793], [8.925, 7.795, 12.671], [9.838, 3.497, 10.416], [10.423, 3.374, 11.909], [8.979, 3.137, 5.821], [0.439, 6.459, 11.802], [10.008, 3.449, 8.856], [9.304, 4.166, 12.79], [3.658, 3.184, 21.13], [3.682, 2.89, 23.335], [1.775, 2.234, 20.735], [8.925, 1.479, 22.849], [3.684, 1.518, 24.809], [1.935, 4.008, 23.032], [8.617, 2.096, 16.251], [0.183, 2.894, 23.33], [6.056, 5.348, 19.868], [6.476, 6.606, 18.234], [5.717, 2.611, 16.363], [5.43, 1.48, 22.849], [3.68, 6.778, 24.78], [7.032, 4.161, 14.042], [4.657, 9.519, 20.263], [5.624, 2.294, 19.253], [1.937, 9.265, 23.021], [4.994, 1.053, 20.585], [1.236, 4.834, 16.79], [7.182, 4.338, 24.853], [0.507, 0.557, 20.609], [3.679, 4.336, 24.855], [0.185, 8.148, 23.301], [5.43, 5.486, 24.419], [8.931, 4.005, 23.038], [1.027, 10.255, 17.845], [3.688, 9.574, 24.839], [8.935, 0.224, 24.427], [9.031, 1.358, 20.765], [5.43, 4.006, 23.043], [0.184, 4.338, 24.848], [7.185, 8.145, 23.305], [3.22, 4.742, 16.5], [0.182, 6.778, 24.773], [5.428, 6.733, 22.827], [1.901, 5.4, 20.129], [0.597, 9.32, 19.602], [5.44, 9.263, 23.024], [1.934, 6.738, 22.823], [9.391, 4.546, 16.083], [8.979, 9.817, 19.862], [7.18, 1.52, 24.81], [0.186, 9.576, 24.839], [0.184, 1.519, 24.8], [2.218, 1.268, 17.734], [3.686, 8.146, 23.302], [7.18, 6.778, 24.781], [7.443, 3.615, 15.91], [3.094, 1.039, 19.696], [0.61, 1.991, 16.612], [8.128, 6.992, 17.25], [8.926, 6.734, 22.824], [7.189, 9.575, 24.844], [0.23, 7.952, 21.087], [3.865, 4.666, 18.346], [3.235, 2.613, 16.225], [1.934, 5.486, 24.412], [2.496, 8.637, 19.408], [7.18, 2.892, 23.336], [10.453, 2.88, 21.241], [7.056, 3.583, 19.467], [8.932, 5.486, 24.414], [1.315, 2.786, 18.841], [7.444, 2.736, 21.23], [5.437, 0.224, 24.428], [1.938, 1.482, 22.847], [10.072, 3.33, 17.757], [8.935, 9.263, 23.022], [1.938, 0.224, 24.425], [4.16, 0.638, 17.117], [0.153, 6.188, 20.089], [3.876, 5.147, 20.231], [7.354, 8.243, 21.161], [4.527, 1.713, 16.093], [6.844, 8.871, 13.344], [7.509, 9.263, 20.076], [3.918, 8.259, 19.801], [9.959, 0.482, 15.709], [5.524, 6.106, 16.455], [1.184, 0.22, 14.674], [5.197, 8.548, 15.872], [4.607, 7.492, 18.658], [2.509, 0.278, 12.21], [8.764, 2.318, 18.982], [4.846, 9.915, 12.101], [6.947, 0.187, 20.506], [3.246, 6.792, 16.034], [5.024, 9.654, 14.069], [9.584, 4.851, 19.135], [6.75, 6.736, 12.042], [9.315, 9.331, 16.63], [7.179, 4.534, 17.664], [7.468, 8.065, 12.25], [4.687, 7.141, 15.666], [9.02, 0.255, 13.912], [6.982, 8.652, 18.798], [10.403, 7.056, 15.979], [10.34, 7.611, 18.543], [3.849, 7.22, 20.941], [3.574, 10.09, 11.234]]}, "structure_after_r2SCAN": {"cell_angstrom": [10.5, 10.5, 30.0], "elements": "Si O Si Si Si O O Si O O Si O O O O O Si O Si O O O O Si O Si Si O O O O Si O O O Si Si Si O O O Si Si Si Si O Si O O O O O O Si O O Si O O O O O O O O O Si O O Si O O Hf Hf O O O O Hf O Hf O O O O O O O Hf O O O O Hf Hf O O O Hf Hf O O Hf Hf O O O Hf O O O O O O O Hf Hf O Hf O O O O O O O O Hf O Hf O Hf Hf O O Hf O Hf O Hf O Hf Hf O P O P P Zr O O O O O O O O O Zr O O O O P P O O O O O P", "tags": "000101000001100001110101011000110100001110110110101011000011010011101011212221211122111211212222122122212211221122212211112211121211211221221111111111111111111111111111111", "positions_angstrom": [[4.517, 4.554, 6.136], [3.075, 4.313, 6.829], [4.161, 9.939, 6.153], [6.179, 5.442, 11.125], [8.043, 7.101, 6.219], [4.139, 0.7, 10.225], [4.951, 3.144, 5.48], [3.866, 0.668, 8.634], [1.1, 3.578, 8.496], [8.564, 9.489, 8.585], [5.426, 1.963, 6.497], [3.052, 8.888, 10.449], [10.503, 1.764, 12.327], [9.339, 2.092, 8.224], [1.422, 2.11, 6.389], [8.844, 5.83, 5.622], [1.598, 0.598, 6.97], [5.021, 6.826, 14.073], [1.945, 9.831, 13.437], [7.52, 8.59, 10.792], [9.036, 8.365, 6.281], [7.839, 2.007, 12.519], [6.899, 2.22, 7.062], [9.712, 7.693, 17.077], [2.257, 0.732, 8.448], [7.832, 3.624, 12.657], [8.836, 9.376, 10.156], [7.51, 6.721, 7.716], [4.508, 1.939, 7.85], [8.569, 0.456, 6.328], [4.908, 5.033, 12.007], [4.223, 5.526, 13.379], [5.689, 4.797, 7.243], [0.908, 5.218, 14.228], [2.621, 10.382, 5.934], [6.006, 6.187, 8.015], [9.541, 4.578, 6.338], [8.461, 1.982, 6.843], [2.852, 6.165, 12.836], [5.877, 5.94, 9.625], [8.941, 0.151, 11.111], [9.264, 9.726, 7.117], [1.436, 5.455, 12.733], [0.332, 5.405, 15.698], [1.624, 3.633, 6.943], [4.806, 1.005, 14.588], [9.09, 0.959, 12.524], [5.227, 0.574, 5.682], [7.216, 4.227, 11.266], [0.638, 4.596, 6.079], [1.441, 3.994, 12.028], [5.017, 7.252, 7.294], [0.851, 8.832, 12.785], [10.482, 7.875, 11.878], [9.304, 4.631, 7.971], [4.519, 5.859, 5.145], [5.155, 7.275, 5.668], [0.322, 10.137, 7.162], [3.219, 9.019, 14.016], [10.132, 8.438, 10.405], [6.736, 7.377, 5.284], [4.037, 4.489, 14.569], [4.384, 8.617, 5.247], [4.37, 9.854, 7.793], [9.001, 7.719, 12.628], [9.855, 3.466, 10.415], [10.497, 3.303, 11.882], [8.979, 3.137, 5.821], [0.521, 6.383, 11.789], [10.008, 3.449, 8.856], [9.393, 4.086, 12.786], [3.954, 3.085, 21.065], [3.962, 2.756, 23.275], [2.05, 2.147, 20.671], [9.206, 1.345, 22.79], [3.964, 1.384, 24.749], [2.215, 3.874, 22.973], [8.813, 2.006, 16.241], [0.464, 2.76, 23.27], [6.307, 5.298, 19.828], [6.685, 6.535, 18.192], [5.94, 2.442, 16.231], [5.711, 1.346, 22.789], [3.96, 6.644, 24.72], [7.134, 4.092, 14.022], [4.901, 9.479, 20.24], [5.961, 2.278, 19.193], [2.217, 9.131, 22.961], [5.292, 1.037, 20.499], [1.417, 4.774, 16.781], [7.463, 4.204, 24.794], [0.794, 0.459, 20.515], [3.959, 4.202, 24.795], [0.466, 8.014, 23.241], [5.711, 5.352, 24.359], [9.211, 3.871, 22.978], [1.233, 10.143, 17.774], [3.969, 9.44, 24.779], [9.216, 0.09, 24.367], [9.303, 1.242, 20.715], [5.711, 3.872, 22.983], [0.465, 4.204, 24.788], [7.466, 8.011, 23.245], [3.392, 4.674, 16.509], [0.462, 6.644, 24.713], [5.708, 6.599, 22.767], [2.134, 5.267, 20.09], [0.84, 9.203, 19.547], [5.72, 9.129, 22.964], [2.215, 6.604, 22.763], [9.581, 4.448, 16.057], [9.242, 9.707, 19.815], [7.46, 1.386, 24.75], [0.467, 9.442, 24.779], [0.465, 1.385, 24.74], [2.432, 1.143, 17.687], [3.967, 8.012, 23.243], [7.46, 6.644, 24.722], [7.641, 3.518, 15.874], [3.382, 1.002, 19.586], [0.81, 1.888, 16.574], [8.37, 6.853, 17.25], [9.207, 6.6, 22.764], [7.469, 9.441, 24.784], [0.506, 7.827, 21.021], [4.107, 4.655, 18.327], [3.448, 2.562, 16.226], [2.214, 5.352, 24.352], [2.756, 8.591, 19.352], [7.46, 2.758, 23.276], [10.725, 2.764, 21.182], [7.41, 3.571, 19.458], [9.212, 5.352, 24.354], [1.55, 2.697, 18.777], [7.712, 2.622, 21.179], [5.718, 0.09, 24.368], [2.219, 1.348, 22.788], [10.31, 3.226, 17.724], [9.215, 9.129, 22.962], [2.218, 0.09, 24.365], [4.351, 0.517, 16.995], [0.377, 6.059, 20.072], [4.133, 5.078, 20.226], [7.62, 8.145, 21.089], [4.696, 1.623, 16.0], [6.922, 8.809, 13.304], [7.761, 9.178, 20.015], [4.176, 8.227, 19.753], [10.114, 0.396, 15.724], [5.745, 6.094, 16.382], [1.298, 0.168, 14.618], [5.299, 8.514, 15.786], [4.863, 7.478, 18.598], [2.597, 0.219, 12.176], [9.035, 2.209, 18.938], [4.902, 9.764, 11.998], [7.214, 0.105, 20.441], [3.415, 6.722, 16.045], [5.074, 9.584, 13.99], [9.703, 4.743, 19.167], [6.834, 6.646, 12.041], [9.501, 9.22, 16.628], [7.327, 4.429, 17.59], [7.54, 7.983, 12.224], [4.838, 7.084, 15.63], [9.129, 0.194, 13.921], [7.228, 8.59, 18.728], [10.594, 6.968, 15.91], [10.591, 7.475, 18.492], [4.1, 7.168, 20.88], [3.621, 10.026, 11.174]]}, "run_times": ["melt and quench of 2 cells with the learned potential PET-MAD, 64 runs (171 atoms): 2,041 to 5,690 s each on 4 vCPUs (AMD EPYC, Intel Xeon).", "r²SCAN relaxation, 128 runs (171 atoms): 149 to 889 s each on 16 vCPUs (AMD EPYC, Intel Xeon).", "HSE06 single point, 4 runs (171 atoms): 454 to 640 s each on 16 vCPUs (AMD EPYC, Intel Xeon)."]}